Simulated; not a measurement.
{"formula": "K2GeSeS2", "space_group": "C2/m", "property": "refractive index and optical absorption", "method": {"name": "r²SCAN+rVV10 by independent particles, moved to HSE06's gap, without excitons, local fields, phonons or spin–orbit coupling", "program": "dft", "known_error": "In our tests on 54 crystals with direct gaps over 1.2 eV, it missed the refractive index measured below the gap by 3% on average, while Abbe numbers were about a quarter too high, and absorption near the edge was often only half the measured."}, "notes": ["The onsets share the error of HSE06's gap. In our tests on 150 semiconductors to which it gave 1 to 4 eV, HSE06 missed the measured gap by 0.3 eV on average, and was up to about 1 eV too narrow in ionic ones.", "Coordinates of k are in the reciprocal axes of the conventional cell.", "The remaining notes are on the crystal's structure and ground state.", "The gap in r²SCAN+rVV10 is typically 20 to 30% too narrow, by our tests."], "values": {"refractive_index_at_long_wavelengths": 2.02, "electronic_permittivity": 4.07, "refractive_index_at_589_nm": 2.1, "refractive_index_at_589_nm_by_polarisation": {"along b": 1.99, "nearly perpendicular to the bc plane": 2.1, "at 8° from c": 2.19}, "birefringence_at_long_wavelengths": 0.166, "birefringence_at_589_nm": 0.198, "abbe_number": 17, "onset_of_direct_absorption_at_1_per_μm_eV": 3.38, "onset_above_band_gap_eV": 0.56, "onset_of_direct_absorption_at_10_per_μm_eV": 4.1, "direct_absorption_at_589_nm_per_μm": 0, "efficiency_of_an_ideal_solar_cell_0.5_μm_thick_by_direct_absorption_percent": 1.8}, "structure": {"cell": {"a": 13.159, "b": 6.72, "c": 9.49, "beta": 125.55}, "sites": [["K", "4i", 0.0801, 0, 0.3676], ["K", "4i", 0.298, 0, 0.1704], ["Ge", "4i", 0.3779, 0, 0.8128], ["Se", "4i", 0.3887, 0, 0.5801], ["S", "4g", 0, 0.2489, 0], ["S", "4i", 0.1987, 0, 0.7729]], "relaxed_in": "r²SCAN+rVV10", "starting_structure": "a calculated one from the Open Quantum Materials Database"}, "ground_state": {"method": "r²SCAN+rVV10", "program": "dft", "energy_above_hull_meV_per_atom": 0, "magnetic_order": "none"}, "notes_on_the_results": {"notes": ["Every transition is moved up by 0.70 eV, which makes the least direct gap 3.05 eV, as in HSE06. The band gap in HSE06 is 2.82 eV, and without phonons nothing is absorbed between the two.", "The transition across r²SCAN+rVV10's least direct gap, at a point near k = (0.91, 0, −0.55), is forbidden or nearly so: its Kane energy 2|p|²/m is under 0.01 eV. The first transition at that point whose mean Kane energy is 1 eV or more lies 1.78 eV higher.", "Direct absorption that is under 1 per μm, but can still matter in a thick piece, begins at the least direct gap of 3.05 eV.", "Some polarisation reaches 1 per μm at 3.23 eV, and at 3.41 eV all of them do, a spread of 0.18 eV. The first polarisation lies along b and the last at 58° from a, 90° apart. In between, the strongest absorption falls back to 1.2 per μm, at 3.41 eV.", "Up to 10 eV, the mean ε₂, smoothed by 0.1 eV, has peaks of 3.7 at 5.0 eV and 8.1 at 7.4 eV.", "Sunlight (AM1.5G) offers 3.0 mA/cm² above the band gap of 2.82 eV, of which a film 500 nm thick on a mirror, with no reflection at its front, absorbs 0.8 by direct transitions. With only the radiative loss of a perfect absorber with that gap, a film's efficiency would be 1.8%."]}, "run_times": {"this_property": ["HSE06 single point with band energies (12 atoms, 36 k-points, bands at 4 k-points): 29 s on 16 vCPUs (Intel Xeon).", "r²SCAN+rVV10 single point with independent-particle optics (12 atoms, 60 k-points, 121 bands, k·p interpolation between the k-points): 37 s on 4 vCPUs (AMD EPYC).", "r²SCAN+rVV10 single point with independent-particle optics (12 atoms, 60 k-points, 1 k-point for the optics, 23 empty bands): 25 s on 4 vCPUs (AMD EPYC).", "Together these used 12 vCPU-minutes."]}}